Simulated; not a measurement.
{"formula": "Ta2Se3S", "space_group": "P-6m2", "property": "surface energy and work function", "of": {"face": "(0 0 0 1)", "terminations": ["Se, with Ta at 1.68 Å, Se at 3.35 Å, Se at 6.53 Å, Ta at 8.21 Å, Se at 9.89 Å and S at 13.00 Å beneath it as cut", "Se, with Ta at 1.68 Å, Se at 3.35 Å and S at 6.46 Å beneath it as cut"]}, "method": {"name": "r²SCAN+rVV10 on a slab", "program": "dft", "known_error": "In our r²SCAN tests on four faces of Fe and Ni, work functions were 0.25 to 1.0 eV too low, and Fe's mean surface energy matched measurement; other magnets' are untested."}, "notes": ["The slab was started in the crystal's magnetic order, and no other was tried at the face.", "The surface stress is rough: in our test on one face of a metal, it went from 0.8 to 1.9 N/m with the mesh and the thickness.", "Layers, chains or molecules can stay where the learned potential left them, with forces under the limit, so the outer atoms' moves are unsure.", "The moments are sizes, for each element's outermost atoms, however deep those lie. Each is within a sphere whose radius is about 0.4 of its atom's shortest bond, so a change in that bond at the face changes the value by that alone.", "The cut breaks no bond between nearest neighbours.", "The slab's two sides differ, so its energy and stress are their means, and any pair of numbers is in the order of the terminations.", "The slab is bare and stoichiometric. A learned potential (PET-OMat) chose its cut and starting positions, from which r²SCAN+rVV10 relaxed it, with its middle held. A reconstruction may have been missed, and no other thickness was tried.", "The values leave out spin–orbit coupling.", "The remaining notes are on the crystal's structure and ground state.", "The magnetic orders were compared without spin–orbit coupling, which is strong on Ta, and can change which is lowest.", "r²SCAN+rVV10 can give a metal moments that are too large, or that the real one lacks, and can choose the wrong order."], "caution": "The crystal's structure or ground state is in some doubt; see the notes after the results.", "structure": {"cell": {"a": 3.42, "c": 25.694}, "sites": [["Ta", "1a", 0, 0, 0], ["Ta", "1b", 0, 0, 0.5], ["Ta", "2h", "1/3", "2/3", 0.2457], ["Se", "2g", 0, 0, 0.1805], ["Se", "2g", 0, 0, 0.311], ["Se", "2h", "1/3", "2/3", 0.4348], ["S", "2h", "1/3", "2/3", 0.0595]], "relaxed_in": "r²SCAN+rVV10", "starting_structure": "a calculated one from the Alexandria database", "slab": {"atoms": 12, "thickness_A": 25.7, "surface_cell": {"a": 3.42, "b": 3.42, "gamma": 120.0}}}, "values": {"mean_surface_energy_J_per_m2": 0.2, "cleavage_energy_meV_per_A2": 24.5, "work_function_eV": [5.5, 5.51], "mean_tensile_surface_stress_averaged_over_directions_N_per_m": -0.1, "outer_atoms_move_out_from_slab_middle_A": [{"Se": 0.01}, {"Se": 0.01}], "moment_within_spheres_of_topmost_atoms_μB": [{"Ta": 0.38}, {"Ta": 0.38}], "their_moment_within_spheres_in_the_crystal_μB": [{"Ta": 0.39}, {"Ta": 0.39}]}, "ground_state": {"method": "r²SCAN+rVV10", "program": "dft", "energy_above_hull_meV_per_atom": 10, "magnetic_order": "ferromagnetic", "kind_of_order_is_decided_in_this_method": false}, "notes_on_the_results": {"notes": ["Another cut of this face gives 0.2 J/m², as the mean of its two sides.", "The remaining notes are on the crystal's structure and ground state.", "The crystal's relaxation began in space group P3m1 with 12 atoms in the primitive cell, and ended within 0.03 Å of the higher symmetry of space group P-6m2.", "The magnetic order is undecided, since the lowest states are too close to rank with confidence."]}, "run_times": {"this_property": ["The learned potential PET-OMat, first guess at the structure, which DFT may not use (12 atoms): 12 s on 4 vCPUs (AMD EPYC).", "The learned potential PET-OMat, screening and relaxations of candidate slabs (at most 96 atoms, 13 faces): 2.4 min on 16 vCPUs (Intel Xeon).", "r²SCAN+rVV10 relaxation in a fixed cell, 2 runs (12 atoms, 121 k-points, spin-polarised, cell with vacuum): 23 s (4 steps) and 25 s (3 steps) on 16 vCPUs (Intel Xeon).", "r²SCAN+rVV10 single point, 3 runs (12 atoms, spin-polarised): from 18 s to 54 s (both of those: 256 k-points, cell with vacuum) on 16 vCPUs, summing to 98 s.", "Together these used 79 vCPU-minutes.", "These runs were for 2 cuts of its faces together."]}}